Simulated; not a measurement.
{"material": "Ca(111) on B-ended ReB₂(0001) (rhenium diboride structure)", "family": "metal films on borides", "design": {"metal": "Ca(111)", "substrate": "ReB2(0001):B"}, "interface": "Ca(111) on B-ended ReB₂(0001) (rhenium diboride structure)", "metal_structure": "fcc", "model": "A clean film on a clean face, at 0 K. It is strained to a common cell with at least six of its atoms to a layer, and never to a smaller one or a multiple of that, even where the two lattices match, so it usually meets the face at many different sites. The work of adhesion is the work to part them, or twice the metal's surface energy if that is less. The contact angle follows from it by the Young–Dupré equation.", "method": "r²SCAN+rVV10 with PAW at 450 eV, in the DFT code. The learned potential PET-MAD searched for the face's reconstruction and the film's placing, and DFT relaxed the lowest that it found, with the ceramic's lower half held and the film's outer layers rigid. There is no dipole correction. Each material's crystal and surface energy, and an insulator's band edges, were calculated once beforehand, and aren't among this design's timed runs.", "check_against_measurements": {"summary": "The work of adhesion was compared with published wetting, mostly read at second hand (Samsonov 1973, Passerone 2006 and 2007, and others). Nearly all is of liquid drops, whose works were divided by 0.78, the median ratio of the liquids' measured tensions to the calculated surface energies. On 18 pairs, changes were 1.21 J/m² off, against 1.36 for predicting none. All 18 were calculated to wet fully, though 13 were measured at over 90°, perhaps on oxidised faces. Each value is then twice the metal's surface energy, whatever the substrate. With one disputed pair, Cu on TiB₂, the method is no better than predicting no change. The height is unchecked. Those pairs are all on TiB₂, ZrB₂ and HfB₂, so the other borides are unchecked, as are films of Sb, Bi and compounds.", "properties": {"work of adhesion": {"bar": "missed, with an error in a change of 1.21 J/m² where at most 0.45 was allowed, and 55% of signs right where 80% were needed", "least_change_taken_as_resolved": "1.3 J/m²"}}}, "known_limit": "The work to part is the strained film's, while the metal's surface energy is the unstrained one. The contact angle, the cap on the work of adhesion and any interface energy therefore mix the two, and may be biased where the strain changes the film's area by over 5%, as it does in this cell. The size of that bias wasn't calculated.", "warnings": ["This face's ending names its highest atoms, or an ionic crystal's highest cation, which needn't make up its whole outer plane."], "caution": "Some of these results are doubtful; see the notes after them.", "work_of_adhesion_J_per_m2": 1.12, "work_to_part_J_per_m2": 2.77, "work_to_part_before_sides_relax_J_per_m2": 3.13, "work_to_part_by_PET_MAD_J_per_m2": 2.69, "given_back_as_sides_relax_J_per_m2": {"film": 0.25, "ceramic": 0.1}, "contact_angle_degrees": 0, "metal_surface_energy_J_per_m2": 0.56, "ceramic_surface_energy_mean_of_both_faces_J_per_m2": 4.27, "first_layer_above_highest_ceramic_atom_angstrom": 2.02, "first_layer_to_nearest_ceramic_atom": {"Ca–Re": {"least_angstrom": 3.83, "mean_angstrom": 3.87, "film_atoms": 7, "film_atoms_near_the_least": 7, "near_means_within_angstrom": 0.35}, "Ca–B": {"least_angstrom": 2.54, "mean_angstrom": 2.57, "film_atoms": 7, "film_atoms_near_the_least": 7, "near_means_within_angstrom": 0.35}}, "in_the_top_angstrom_of_a_cell_of_the_bare_face": "2 B", "area_angstrom2": 87.2, "film_principal_strains": [-0.0331, -0.0331], "angle_as_laid_between_film_shortest_in_plane_bond_and_face_shortest_repeat_degrees": 10.9, "k_mesh": [3, 3, 1], "crystals": ["ReB₂ is indexed in P63/mmc, with a = 2.897 Å, c = 7.457 Å, as DFT relaxed it. It started from the Crystallography Open Database's entry 2310090, which PET-MAD relaxed first."], "structure_relaxed_by_PET_MAD": {"cell_angstrom": [[0.0, -10.036, 0.0], [8.692, -5.018, 0.0], [0.0, 0.0, 35.765]], "elements": ["Re", "Re", "Re", "Re", "Re", "Re", "Re", "Re", "Re", "Re", "Re", "Re", "B", "B", "B", "B", "B", "B", "B", "B", "B", "B", "B", "B", "B", "B", "B", "B", "B", "B", "B", "B", "B", "B", "B", "B", "Re", "Re", "Re", "Re", "Re", "Re", "Re", "Re", "Re", "Re", "Re", "Re", "B", "B", "B", "B", "B", "B", "B", "B", "B", "B", "B", "B", "B", "B", "B", "B", "B", "B", "B", "B", "B", "B", "B", "B", "Re", "Re", "Re", "Re", "Re", "Re", "Re", "Re", "Re", "Re", "Re", "Re", "B", "B", "B", "B", "B", "B", "B", "B", "B", "B", "B", "B", "B", "B", "B", "B", "B", "B", "B", "B", "B", "B", "B", "B", "Re", "Re", "Re", "Re", "Re", "Re", "Re", "Re", "Re", "Re", "Re", "Re", "B", "B", "B", "B", "B", "B", "B", "B", "B", "B", "B", "B", "B", "B", "B", "B", "B", "B", "B", "B", "B", "B", "B", "B", "Ca", "Ca", "Ca", "Ca", "Ca", "Ca", "Ca", "Ca", "Ca", "Ca", "Ca", "Ca", "Ca", "Ca", "Ca", "Ca", "Ca", "Ca", "Ca", "Ca", "Ca", "Ca", "Ca", "Ca", "Ca", "Ca", "Ca", "Ca"], "positions_angstrom": [[5.794, -11.709, 5.5], [4.346, -9.2, 5.5], [1.448, -9.2, 5.5], [5.794, -6.691, 5.5], [2.897, -6.691, 5.5], [-0.0, -6.691, 5.5], [4.346, -4.182, 5.5], [1.448, -4.182, 5.5], [7.243, -9.2, 5.5], [2.897, -1.673, 5.5], [-0.0, -1.673, 5.5], [7.243, -4.182, 5.5], [4.346, -10.873, 6.897], [2.897, -8.364, 6.897], [-0.0, -8.364, 6.897], [4.346, -5.854, 6.897], [1.449, -5.854, 6.897], [7.243, -10.873, 6.897], [2.897, -3.345, 6.897], [-0.0, -3.345, 6.897], [5.794, -8.364, 6.897], [1.449, -0.836, 6.897], [7.243, -5.854, 6.897], [5.794, -3.345, 6.897], [5.794, -11.709, 7.626], [4.346, -9.2, 7.626], [1.448, -9.2, 7.626], [5.794, -6.691, 7.626], [2.897, -6.691, 7.626], [-0.0, -6.691, 7.626], [4.346, -4.182, 7.626], [1.448, -4.182, 7.626], [7.243, -9.2, 7.626], [2.897, -1.673, 7.626], [-0.0, -1.673, 7.626], [7.243, -4.182, 7.626], [4.346, -10.873, 9.138], [2.897, -8.364, 9.138], [-0.0, -8.364, 9.138], [4.346, -5.854, 9.138], [1.449, -5.854, 9.138], [7.243, -10.873, 9.138], [2.897, -3.345, 9.138], [-0.0, -3.345, 9.138], [5.794, -8.364, 9.138], [1.449, -0.836, 9.138], [7.243, -5.854, 9.138], [5.794, -3.345, 9.138], [5.794, -11.709, 10.646], [4.346, -9.2, 10.646], [1.449, -9.2, 10.646], [5.794, -6.691, 10.646], [2.897, -6.691, 10.646], [0.0, -6.691, 10.646], [4.346, -4.182, 10.646], [1.449, -4.182, 10.646], [7.243, -9.2, 10.646], [2.897, -1.673, 10.646], [0.0, -1.673, 10.646], [7.243, -4.182, 10.646], [4.346, -10.873, 11.371], [2.897, -8.364, 11.371], [0.0, -8.364, 11.371], [4.346, -5.854, 11.371], [1.449, -5.854, 11.371], [7.243, -10.873, 11.371], [2.897, -3.345, 11.371], [0.0, -3.345, 11.371], [5.794, -8.364, 11.371], [1.449, -10.873, 11.371], [7.243, -5.854, 11.371], [5.794, -13.382, 11.371], [5.794, -11.714, 12.886], [4.347, -9.198, 12.891], [1.452, -9.198, 12.885], [5.791, -6.689, 12.897], [2.902, -6.689, 12.897], [0.005, -6.691, 12.886], [4.347, -4.188, 12.897], [1.451, -4.184, 12.89], [7.241, -9.198, 12.886], [2.899, -1.678, 12.885], [-0.004, -1.672, 12.886], [7.242, -4.184, 12.891], [4.344, -10.877, 14.378], [2.902, -8.358, 14.394], [0.001, -8.365, 14.378], [4.345, -5.857, 14.414], [1.458, -5.856, 14.394], [7.242, -10.875, 14.369], [2.9, -3.357, 14.394], [-0.003, -3.347, 14.378], [5.787, -8.358, 14.395], [1.447, -10.875, 14.369], [7.232, -5.856, 14.395], [5.789, -13.394, 14.394], [5.791, -11.729, 15.083], [4.345, -9.197, 15.098], [1.461, -9.192, 15.083], [5.777, -6.684, 15.114], [2.912, -6.684, 15.114], [0.016, -6.687, 15.083], [4.344, -4.203, 15.113], [1.452, -4.187, 15.098], [7.228, -9.192, 15.083], [2.898, -11.729, 15.082], [-0.018, -1.669, 15.083], [7.237, -14.224, 15.099], [4.344, -10.876, 16.578], [2.91, -8.339, 16.616], [0.001, -8.366, 16.578], [4.345, -5.857, 16.669], [1.478, -5.858, 16.616], [7.242, -10.876, 16.557], [2.913, -3.373, 16.616], [-0.003, -3.347, 16.577], [5.779, -8.339, 16.617], [1.447, -10.875, 16.556], [7.211, -5.858, 16.617], [5.777, -13.41, 16.616], [4.344, -12.521, 18.319], [2.892, -10.053, 18.209], [0.013, -10.038, 18.209], [4.343, -7.562, 18.452], [1.423, -7.546, 18.32], [7.252, -12.541, 18.205], [2.872, -5.009, 18.45], [-0.012, -5.019, 18.205], [5.797, -10.054, 18.204], [1.439, -2.504, 18.206], [7.267, -7.546, 18.319], [5.819, -5.01, 18.451], [2.89, -11.71, 18.181], [1.449, -9.212, 18.181], [7.272, -14.208, 18.299], [2.876, -6.708, 18.423], [-0.006, -6.692, 18.187], [5.801, -11.711, 18.184], [1.422, -4.169, 18.298], [7.242, -9.214, 18.185], [4.344, -9.238, 18.298], [0.006, -1.674, 18.182], [5.814, -6.71, 18.426], [4.346, -4.163, 18.423], [13.032, -20.912, 20.51], [11.294, -17.882, 20.406], [11.277, -23.935, 20.41], [9.577, -20.888, 20.393], [16.522, -20.92, 20.406], [14.778, -27.964, 20.386], [14.743, -23.916, 20.388], [12.59, -23.048, 23.881], [11.354, -19.51, 23.883], [10.101, -15.905, 23.833], [8.827, -22.428, 23.781], [16.389, -23.782, 23.784], [15.04, -20.21, 23.877], [13.786, -26.595, 23.78], [12.155, -25.246, 27.062], [10.913, -21.662, 27.062], [9.671, -18.077, 27.062], [8.43, -14.493, 27.062], [15.88, -25.963, 27.062], [14.638, -22.378, 27.062], [13.396, -18.794, 27.062], [12.982, -20.945, 30.266], [11.741, -17.36, 30.266], [10.499, -23.812, 30.266], [9.258, -20.228, 30.266], [16.708, -21.662, 30.266], [15.466, -28.114, 30.266], [14.224, -24.529, 30.266]]}, "structure_relaxed_by_DFT": {"cell_angstrom": [[0.0, -10.036, 0.0], [8.692, -5.018, 0.0], [0.0, 0.0, 35.765]], "elements": ["Re", "Re", "Re", "Re", "Re", "Re", "Re", "Re", "Re", "Re", "Re", "Re", "B", "B", "B", "B", "B", "B", "B", "B", "B", "B", "B", "B", "B", "B", "B", "B", "B", "B", "B", "B", "B", "B", "B", "B", "Re", "Re", "Re", "Re", "Re", "Re", "Re", "Re", "Re", "Re", "Re", "Re", "B", "B", "B", "B", "B", "B", "B", "B", "B", "B", "B", "B", "B", "B", "B", "B", "B", "B", "B", "B", "B", "B", "B", "B", "Re", "Re", "Re", "Re", "Re", "Re", "Re", "Re", "Re", "Re", "Re", "Re", "B", "B", "B", "B", "B", "B", "B", "B", "B", "B", "B", "B", "B", "B", "B", "B", "B", "B", "B", "B", "B", "B", "B", "B", "Re", "Re", "Re", "Re", "Re", "Re", "Re", "Re", "Re", "Re", "Re", "Re", "B", "B", "B", "B", "B", "B", "B", "B", "B", "B", "B", "B", "B", "B", "B", "B", "B", "B", "B", "B", "B", "B", "B", "B", "Ca", "Ca", "Ca", "Ca", "Ca", "Ca", "Ca", "Ca", "Ca", "Ca", "Ca", "Ca", "Ca", "Ca", "Ca", "Ca", "Ca", "Ca", "Ca", "Ca", "Ca", "Ca", "Ca", "Ca", "Ca", "Ca", "Ca", "Ca"], "positions_angstrom": [[5.794, -11.709, 5.5], [4.346, -9.2, 5.5], [1.448, -9.2, 5.5], [5.794, -6.691, 5.5], [2.897, -6.691, 5.5], [-0.0, -6.691, 5.5], [4.346, -4.182, 5.5], [1.448, -4.182, 5.5], [7.243, -9.2, 5.5], [2.897, -1.673, 5.5], [-0.0, -1.673, 5.5], [7.243, -4.182, 5.5], [4.346, -10.873, 6.897], [2.897, -8.364, 6.897], [-0.0, -8.364, 6.897], [4.346, -5.854, 6.897], [1.449, -5.854, 6.897], [7.243, -10.873, 6.897], [2.897, -3.345, 6.897], [-0.0, -3.345, 6.897], [5.794, -8.364, 6.897], [1.449, -0.836, 6.897], [7.243, -5.854, 6.897], [5.794, -3.345, 6.897], [5.794, -11.709, 7.626], [4.346, -9.2, 7.626], [1.448, -9.2, 7.626], [5.794, -6.691, 7.626], [2.897, -6.691, 7.626], [-0.0, -6.691, 7.626], [4.346, -4.182, 7.626], [1.448, -4.182, 7.626], [7.243, -9.2, 7.626], [2.897, -1.673, 7.626], [-0.0, -1.673, 7.626], [7.243, -4.182, 7.626], [4.346, -10.873, 9.138], [2.897, -8.364, 9.138], [-0.0, -8.364, 9.138], [4.346, -5.854, 9.138], [1.449, -5.854, 9.138], [7.243, -10.873, 9.138], [2.897, -3.345, 9.138], [-0.0, -3.345, 9.138], [5.794, -8.364, 9.138], [1.449, -0.836, 9.138], [7.243, -5.854, 9.138], [5.794, -3.345, 9.138], [5.794, -11.709, 10.646], [4.346, -9.2, 10.646], [1.449, -9.2, 10.646], [5.794, -6.691, 10.646], [2.897, -6.691, 10.646], [0.0, -6.691, 10.646], [4.346, -4.182, 10.646], [1.449, -4.182, 10.646], [7.243, -9.2, 10.646], [2.897, -1.673, 10.646], [0.0, -1.673, 10.646], [7.243, -4.182, 10.646], [4.346, -10.873, 11.371], [2.897, -8.364, 11.371], [0.0, -8.364, 11.371], [4.346, -5.854, 11.371], [1.449, -5.854, 11.371], [7.243, -10.873, 11.371], [2.897, -3.345, 11.371], [0.0, -3.345, 11.371], [5.794, -8.364, 11.371], [1.449, -10.873, 11.371], [7.243, -5.854, 11.371], [5.794, -13.382, 11.371], [5.793, -11.713, 12.866], [4.346, -9.197, 12.869], [1.451, -9.196, 12.865], [5.791, -6.688, 12.877], [2.901, -6.689, 12.877], [0.004, -6.69, 12.866], [4.346, -4.186, 12.877], [1.451, -4.183, 12.869], [7.241, -9.196, 12.866], [2.899, -1.676, 12.866], [-0.004, -1.672, 12.866], [7.241, -4.183, 12.869], [4.346, -10.874, 14.372], [2.904, -8.356, 14.387], [0.002, -8.363, 14.372], [4.346, -5.854, 14.403], [1.459, -5.853, 14.387], [7.244, -10.872, 14.362], [2.901, -3.354, 14.387], [-0.001, -3.344, 14.372], [5.789, -8.356, 14.387], [1.449, -10.872, 14.362], [7.234, -5.853, 14.387], [5.792, -13.391, 14.387], [5.793, -11.721, 15.058], [4.346, -9.195, 15.072], [1.459, -9.192, 15.056], [5.782, -6.683, 15.09], [2.91, -6.684, 15.089], [0.012, -6.686, 15.058], [4.346, -4.196, 15.09], [1.453, -4.184, 15.073], [7.234, -9.192, 15.058], [2.899, -11.721, 15.057], [-0.011, -1.668, 15.057], [7.24, -14.22, 15.073], [4.346, -10.874, 16.568], [2.908, -8.349, 16.599], [0.001, -8.363, 16.568], [4.346, -5.854, 16.642], [1.467, -5.853, 16.6], [7.244, -10.872, 16.547], [2.905, -3.362, 16.6], [-0.0, -3.344, 16.569], [5.785, -8.349, 16.6], [1.449, -10.873, 16.546], [7.226, -5.853, 16.6], [5.787, -13.398, 16.6], [4.35, -12.516, 18.298], [2.893, -10.052, 18.183], [0.016, -10.032, 18.185], [4.343, -7.555, 18.415], [1.422, -7.538, 18.297], [7.255, -12.537, 18.169], [2.874, -5.001, 18.415], [-0.012, -5.012, 18.168], [5.796, -10.05, 18.169], [1.438, -2.497, 18.184], [7.267, -7.545, 18.298], [5.821, -5.006, 18.416], [2.893, -11.708, 18.138], [1.451, -9.204, 18.136], [7.274, -14.205, 18.262], [2.877, -6.699, 18.367], [-0.006, -6.685, 18.152], [5.802, -11.706, 18.153], [1.423, -4.162, 18.262], [7.242, -9.208, 18.154], [4.342, -9.232, 18.261], [0.004, -1.668, 18.138], [5.813, -6.704, 18.369], [4.349, -4.159, 18.368], [13.035, -20.909, 20.469], [11.331, -17.834, 20.436], [11.225, -23.928, 20.434], [9.546, -20.845, 20.422], [16.548, -20.966, 20.433], [14.84, -27.952, 20.424], [14.724, -23.962, 20.42], [12.618, -23.048, 23.782], [11.354, -19.541, 23.78], [10.101, -15.911, 23.744], [8.825, -22.434, 23.692], [16.385, -23.789, 23.707], [15.025, -20.201, 23.78], [13.777, -26.603, 23.698], [12.163, -25.237, 26.955], [10.921, -21.652, 26.955], [9.68, -18.068, 26.955], [8.438, -14.484, 26.955], [15.888, -25.954, 26.955], [14.646, -22.369, 26.955], [13.405, -18.785, 26.955], [12.991, -20.936, 30.159], [11.749, -17.351, 30.159], [10.507, -23.803, 30.159], [9.266, -20.219, 30.159], [16.716, -21.652, 30.159], [15.474, -28.104, 30.159], [14.232, -24.52, 30.159]]}, "work_of_adhesion_is_capped": "The calculated work to part is larger than the metal's own work of cohesion, so the work of adhesion is the latter. The work to part is the interface's, and a margin of under about 0.1 J/m² doesn't settle which would break first.", "notes_on_the_results": {"warnings": ["The first layer's atoms have moved sideways against one another by 0.6 Å in rms, so that layer has turned or rearranged under the rest of the film, and the results are for that structure. In PET-MAD this placing takes 2.69 J/m² to part, against a median of 2.69 for all 16."]}, "run_times": ["search of a film's placings with PET-MAD (172 atoms): 183 s on 16 vCPUs (AMD EPYC).", "r²SCAN+rVV10 relaxation of a slab, 5 runs (28 to 172 atoms): 28 to 492 s each on 16 vCPUs (Intel Xeon)."]}